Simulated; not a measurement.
{"series": "Ions by the loss of H from OHX, in the gas", "what_changes": "the ligand X", "about": "These values are gathered from the members' own records, and the series may have further members that aren't given here. A pair of members is compared in the methods that have both. The methods disagree on it if two put it in opposite orders, each by more than any stated margin, and it's otherwise too close to tell if one is within that margin. Signs are counted likewise. A percentage is null where the mean size is within the margin. Agreement between methods doesn't show that they're right.", "quantities": [{"quantity": "the threshold at 0 K of dissociative attachment, with the electron on what is lost, in eV", "methods_and_checks": ["A threshold is the least energy that an electron has to bring for the parts at rest, with no barrier or resonance calculated, and a negative one means that the step gives out energy. Single points in PySCF, in a triple-zeta basis with diffuse functions (quadruple zeta for CCSD(T)), on ωB97X-D3(BJ) structures, with a shared spin–orbit shift and, unless the value is vertical, zero-point energy. A member may never have been made. Each ion has the lowest form that any start reached. Other isomers weren't searched for, and may lie lower. Thresholds of attachment aren't checked against measurements."], "members": [{"member": "e⁻ + H2O → OH + H⁻ (X = H)", "ωB97M-V": 4.23, "PBE0-D3(BJ)": 4.29, "r²SCAN-D4": 4.19, "B2GP-PLYP-D3(BJ)": 4.42, "CCSD(T)": 4.32}, {"member": "e⁻ + HOF → OF + H⁻ (X = F)", "ωB97M-V": 3.38, "PBE0-D3(BJ)": 3.4, "r²SCAN-D4": 3.3, "B2GP-PLYP-D3(BJ)": 3.58, "CCSD(T)": 3.5}, {"member": "e⁻ + HOCl → ClO + H⁻ (X = Cl)", "ωB97M-V": 3.22, "PBE0-D3(BJ)": 3.22, "r²SCAN-D4": 3.08, "B2GP-PLYP-D3(BJ)": 3.44, "CCSD(T)": 3.31}, {"member": "e⁻ + HOBr → BrO + H⁻ (X = Br)", "ωB97M-V": 3.34, "PBE0-D3(BJ)": 3.35, "r²SCAN-D4": 3.19, "B2GP-PLYP-D3(BJ)": 3.58, "CCSD(T)": 3.41}, {"member": "e⁻ + HOI → IO + H⁻ (X = I)", "ωB97M-V": 3.4, "PBE0-D3(BJ)": 3.38, "r²SCAN-D4": 3.2, "B2GP-PLYP-D3(BJ)": 3.64, "CCSD(T)": 3.41}], "agreement": {"margin": 0.05, "all methods": {"on_each_member's_sign": {"agree": 5, "disagree": 0}, "on_each_pair's_order": {"agree": 7, "disagree": 1, "too_close_to_tell": 2}}, "PBE0-D3(BJ) against ωB97M-V": {"on_each_member's_sign": {"agree": 5, "disagree": 0}, "on_each_pair's_order": {"agree": 7, "disagree": 0, "too_close_to_tell": 3}, "mean_difference": 0.014, "mean_absolute_difference_as_percent_of_the_mean_size": 0.6, "mean_absolute_difference_in_changes_between_members_as_percent_of_their_mean_size": 8.7}, "r²SCAN-D4 against ωB97M-V": {"on_each_member's_sign": {"agree": 5, "disagree": 0}, "on_each_pair's_order": {"agree": 7, "disagree": 0, "too_close_to_tell": 3}, "mean_difference": -0.122, "mean_absolute_difference_as_percent_of_the_mean_size": 3.5, "mean_absolute_difference_in_changes_between_members_as_percent_of_their_mean_size": 18.7}, "B2GP-PLYP-D3(BJ) against ωB97M-V": {"on_each_member's_sign": {"agree": 5, "disagree": 0}, "on_each_pair's_order": {"agree": 8, "disagree": 0, "too_close_to_tell": 2}, "mean_difference": 0.218, "mean_absolute_difference_as_percent_of_the_mean_size": 6.2, "mean_absolute_difference_in_changes_between_members_as_percent_of_their_mean_size": 6.7}, "CCSD(T) against ωB97M-V": {"on_each_member's_sign": {"agree": 5, "disagree": 0}, "on_each_pair's_order": {"agree": 7, "disagree": 0, "too_close_to_tell": 3}, "mean_difference": 0.076, "mean_absolute_difference_as_percent_of_the_mean_size": 2.2, "mean_absolute_difference_in_changes_between_members_as_percent_of_their_mean_size": 11.5}}}, {"quantity": "the threshold at 0 K of dissociative ionisation, in eV", "methods_and_checks": ["A threshold is the least energy that an electron has to bring for the parts at rest, with no barrier or resonance calculated, and a negative one means that the step gives out energy. Single points in PySCF, in a triple-zeta basis with diffuse functions (quadruple zeta for CCSD(T)), on ωB97X-D3(BJ) structures, with a shared spin–orbit shift and, unless the value is vertical, zero-point energy. A member may never have been made. Each ion has the lowest form that any start reached. Other isomers weren't searched for, and may lie lower. The check that follows covers only the members that are marked as within it. On 16 measured thresholds of dissociative ionisation (of halomethanes, three hydrides and three carbonyls), ωB97M-V is off by a mean of 0.25 eV (2.1%), which passes the limit of 3% that was set beforehand, as do its trends."], "members": [{"member": "e⁻ + H2O → OH⁺ + H + 2 e⁻ (X = H)", "ωB97M-V": 17.97, "PBE0-D3(BJ)": 17.83, "r²SCAN-D4": 17.86, "B2GP-PLYP-D3(BJ)": 17.85, "CCSD(T)": 17.96}, {"member": "e⁻ + HOF → OF⁺ + H + 2 e⁻ (X = F)", "ωB97M-V": 16.82, "PBE0-D3(BJ)": 16.6, "r²SCAN-D4": 16.5, "B2GP-PLYP-D3(BJ)": 16.77, "CCSD(T)": 16.91}, {"member": "e⁻ + HOCl → ClO⁺ + H + 2 e⁻ (X = Cl)", "ωB97M-V": 14.79, "PBE0-D3(BJ)": 14.59, "r²SCAN-D4": 14.43, "B2GP-PLYP-D3(BJ)": 14.67, "CCSD(T)": 14.84}, {"member": "e⁻ + HOI → IO⁺ + H + 2 e⁻ (X = I)", "ωB97M-V": 13.95, "PBE0-D3(BJ)": 13.71, "r²SCAN-D4": 13.51, "B2GP-PLYP-D3(BJ)": 13.68, "CCSD(T)": 13.81}], "agreement": {"margin": 0.05, "all methods": {"on_each_member's_sign": {"agree": 4, "disagree": 0}, "on_each_pair's_order": {"agree": 6, "disagree": 0}}, "PBE0-D3(BJ) against ωB97M-V": {"on_each_member's_sign": {"agree": 4, "disagree": 0}, "on_each_pair's_order": {"agree": 6, "disagree": 0}, "mean_difference": -0.2, "mean_absolute_difference_as_percent_of_the_mean_size": 1.3, "mean_absolute_difference_in_changes_between_members_as_percent_of_their_mean_size": 2.3}, "r²SCAN-D4 against ωB97M-V": {"on_each_member's_sign": {"agree": 4, "disagree": 0}, "on_each_pair's_order": {"agree": 6, "disagree": 0}, "mean_difference": -0.307, "mean_absolute_difference_as_percent_of_the_mean_size": 1.9, "mean_absolute_difference_in_changes_between_members_as_percent_of_their_mean_size": 7.3}, "B2GP-PLYP-D3(BJ) against ωB97M-V": {"on_each_member's_sign": {"agree": 4, "disagree": 0}, "on_each_pair's_order": {"agree": 6, "disagree": 0}, "mean_difference": -0.14, "mean_absolute_difference_as_percent_of_the_mean_size": 0.9, "mean_absolute_difference_in_changes_between_members_as_percent_of_their_mean_size": 4.7}, "CCSD(T) against ωB97M-V": {"on_each_member's_sign": {"agree": 4, "disagree": 0}, "on_each_pair's_order": {"agree": 6, "disagree": 0}, "mean_difference": -0.0025, "mean_absolute_difference_as_percent_of_the_mean_size": 0.5, "mean_absolute_difference_in_changes_between_members_as_percent_of_their_mean_size": 5.3}}}, {"quantity": "the threshold at 0 K of dissociative attachment, with the electron on what remains, in eV", "methods_and_checks": ["A threshold is the least energy that an electron has to bring for the parts at rest, with no barrier or resonance calculated, and a negative one means that the step gives out energy. Single points in PySCF, in a triple-zeta basis with diffuse functions (quadruple zeta for CCSD(T)), on ωB97X-D3(BJ) structures, with a shared spin–orbit shift and, unless the value is vertical, zero-point energy. A member may never have been made. Each ion has the lowest form that any start reached. Other isomers weren't searched for, and may lie lower. Thresholds of attachment aren't checked against measurements."], "members": [{"member": "e⁻ + H2O → OH⁻ + H (X = H)", "ωB97M-V": 3.29, "PBE0-D3(BJ)": 3.29, "r²SCAN-D4": 3.25, "B2GP-PLYP-D3(BJ)": 3.19, "CCSD(T)": 3.26}, {"member": "e⁻ + HOF → OF⁻ + H (X = F)", "ωB97M-V": 1.95, "PBE0-D3(BJ)": 1.99, "r²SCAN-D4": 1.97, "B2GP-PLYP-D3(BJ)": 1.89, "CCSD(T)": 1.97}, {"member": "e⁻ + HOCl → ClO⁻ + H (X = Cl)", "ωB97M-V": 1.79, "PBE0-D3(BJ)": 1.74, "r²SCAN-D4": 1.7, "B2GP-PLYP-D3(BJ)": 1.7, "CCSD(T)": 1.78}, {"member": "e⁻ + HOI → IO⁻ + H (X = I)", "ωB97M-V": 1.84, "PBE0-D3(BJ)": 1.75, "r²SCAN-D4": 1.71, "B2GP-PLYP-D3(BJ)": 1.72, "CCSD(T)": 1.76}], "agreement": {"margin": 0.05, "all methods": {"on_each_member's_sign": {"agree": 4, "disagree": 0}, "on_each_pair's_order": {"agree": 5, "disagree": 0, "too_close_to_tell": 1}}, "PBE0-D3(BJ) against ωB97M-V": {"on_each_member's_sign": {"agree": 4, "disagree": 0}, "on_each_pair's_order": {"agree": 5, "disagree": 0, "too_close_to_tell": 1}, "mean_difference": -0.025, "mean_absolute_difference_as_percent_of_the_mean_size": 2.0, "mean_absolute_difference_in_changes_between_members_as_percent_of_their_mean_size": 9.5}, "r²SCAN-D4 against ωB97M-V": {"on_each_member's_sign": {"agree": 4, "disagree": 0}, "on_each_pair's_order": {"agree": 5, "disagree": 0, "too_close_to_tell": 1}, "mean_difference": -0.06, "mean_absolute_difference_as_percent_of_the_mean_size": 3.2, "mean_absolute_difference_in_changes_between_members_as_percent_of_their_mean_size": 10.8}, "B2GP-PLYP-D3(BJ) against ωB97M-V": {"on_each_member's_sign": {"agree": 4, "disagree": 0}, "on_each_pair's_order": {"agree": 5, "disagree": 0, "too_close_to_tell": 1}, "mean_difference": -0.0925, "mean_absolute_difference_as_percent_of_the_mean_size": 4.2, "mean_absolute_difference_in_changes_between_members_as_percent_of_their_mean_size": 4.1}, "CCSD(T) against ωB97M-V": {"on_each_member's_sign": {"agree": 4, "disagree": 0}, "on_each_pair's_order": {"agree": 5, "disagree": 0, "too_close_to_tell": 1}, "mean_difference": -0.025, "mean_absolute_difference_as_percent_of_the_mean_size": 1.6, "mean_absolute_difference_in_changes_between_members_as_percent_of_their_mean_size": 6.9}}}]}